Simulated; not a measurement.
{"formula": "LaScPd5Si2", "space_group": "P4/mmm", "property": "orbital make-up of the electronic states", "method": {"name": "r²SCAN, with Löwdin's projections of the states", "program": "our DFT code", "known_error": "In our tests on 61 crystals, our DFT code and VASP agreed within 0.05 eV on a centre and 1 point on a share nine times in ten, but another choice of orbitals often changes a share by 10 to 60% of itself, and typically moves a centre by 0.1 eV, or by 0.3 for an early metal's d and 0.7 for a metal's p."}, "notes": ["Our DFT code projects the states on free atoms' orbitals, made orthogonal by Löwdin's method, and our own script averages over energy, so counts and shares are approximate.", "A shell's centre is the mean energy of the middle 80% of its filled states, over all its element's atoms, and its marks are the means around their 10% and 90% points. Its count includes its share of the bonds, so a formally empty shell has one too.", "Energies are from the Fermi level, and states are counted down to −12 eV, or −17 for La 5d, Sc 3d and Si 3p. A shell may have gaps between its marks, so its centre is a mean and needn't be a level. Weight in a distant band can pull a mark far out, and the centre too.", "Densities of states are of both spins, and are converged to about 5%, except beside narrow peaks and in dips. Those at the Fermi level are averaged over about 0.1 eV, so beside a steep edge they take in its tail.", "The rest of the states lies in shells that aren't named, such as most elements' outer s, or in no orbital, as between the atoms. Most metals' empty p shells aren't projected on, so their neighbours' counts and shares take in part of that weight.", "The d shells of La and Sc are wide enough to take in part of the neighbours' states, so their weight in the filled states and at the Fermi level can be too high.", "The f shell of La is empty in the free atom, so its count is mixed in from other states, and its weight in the filled states and at the Fermi level depends much on the projection."], "values": {"filled_shells": {"La 5d": {"electrons_per_atom": 2.2, "centre_eV": -3.21, "lower_mark_eV": -5.2, "upper_mark_eV": -0.7}, "La 4f": {"electrons_per_atom": 0.2, "centre_eV": -2.98, "lower_mark_eV": -4.5, "upper_mark_eV": -0.8}, "Sc 3d": {"electrons_per_atom": 1.6, "centre_eV": -2.14, "lower_mark_eV": -6.0, "upper_mark_eV": -0.2}, "Pd 4d": {"electrons_per_atom": 9.3, "centre_eV": -3.56, "lower_mark_eV": -5.1, "upper_mark_eV": -2.1}, "Si 3p": {"electrons_per_atom": 3.0, "centre_eV": -3.85, "lower_mark_eV": -6.7, "upper_mark_eV": -0.6}}, "states_at_the_fermi_level_per_eV_per_atom": 0.34, "mean_states_per_eV_per_atom_in_ranges_from_the_fermi_level": {"−1.5 to 0 eV": 0.41, "−0.3 to 0 eV": 0.44, "0 to 0.3 eV": 0.32, "0 to 1.5 eV": 0.37}, "shares_at_the_fermi_level_percent": {"Sc 3d": 26, "Pd 4d": 26, "Si 3p": 23, "La 5d": 7, "La 4f": 1, "the rest": 16}, "states_at_the_fermi_level_per_eV_per_atom_of_its_element": {"La 5d": 0.2, "La 4f": 0.034, "Sc 3d": 0.81, "Pd 4d": 0.16, "Si 3p": 0.36}}, "structure": {"cell": {"a": 4.145, "c": 9.046}, "sites": [["La", "1a", 0, 0, 0], ["Sc", "1b", 0, 0, 0.5], ["Pd", "1c", 0.5, 0.5, 0], ["Pd", "4i", 0, 0.5, 0.2424], ["Si", "2h", 0.5, 0.5, 0.3743]], "relaxed_in": "r²SCAN", "starting_structure": "a calculated one from the Alexandria database"}, "ground_state": {"method": "r²SCAN", "program": "our DFT code", "energy_above_hull_meV_per_atom": 96, "magnetic_order": "none"}, "notes_on_the_results": {"notes": ["Within 1.5 eV of the Fermi level the density of states, per eV and atom and averaged over about 0.1 eV, is highest (0.79) at the upper end of that range. Within 1.5 eV of the Fermi level it is lowest (0.26) at −1.20 eV."]}, "run_times": {"this_property": ["Our DFT code, r²SCAN single point with density of states (9 atoms, 324 k-points, 2,048-point k-mesh for the density of states): 9 s on 16 vCPUs (AMD EPYC)."]}}